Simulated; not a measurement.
{"material": "amorphous SiO₂/largely crystalline HfO₂ with an oxide layer of 50% Ba and 50% Te", "family": "dipole layers between amorphous silica and largely crystalline hafnia", "design": {"dopant": "Te", "codopant": "Ba", "share": 50}, "added_cations_1e14_per_cm2": {"Ba": 3.63, "Te": 3.63}, "method": "Learned potentials made this structure. NEP89 quenched the two films, and PET-MAD relaxed them, and then, with every mass set to 25 u, melted the middle of the stack at 5000 K, held it at 3200 K for 4.5 ps, cooled it to 1400 K in 9 ps and then to 100 K, and relaxed it. r²SCAN at 500 eV (PAW, Γ point, dipole correction) then relaxed it for up to 12 steps, towards 0.12 eV/Å. Atoms tagged 0 stayed where the potentials put them, and those tagged 2 moved as one body. The undoped stacks' and crystalline oxides' values were calculated beforehand in the DFT code, with the same PAW files. A threshold shift is the vacuum step of a blank, which is the same stack with a layer of HfO₂, less this stack's.", "check_against_measurements": "This method missed its check: for six elements, differences between mean shifts were 0.32 V off, where 0.25 was allowed and predicting no change gives 0.44. That supports a large change's direction, and not its size. The other quantities are unchecked. No measured shift was compared for Ba. No measured shift was compared for Te.", "limits": "There is no silicon channel, gate metal or fixed charge, and the layer was put at the interface by hand. The potentials have no explicit long-range electrostatics. PET-MAD's energies favour large dipoles more than r²SCAN's do, so it probably exaggerates differences between layers. The slab's free faces can set its gap. The melt's height is fixed by an assumed volume for each oxide, which the added thickness mostly repeats.", "note": "This is one small glass. Its step scatters from glass to glass by 0.6 to 1.2 V, depending on the layer, so only the mean of many is a prediction. A state's shares are as the DFT code divides it among the atoms, and another division would give other shares.", "zero_of_the_shifts": "The blank only adds HfO₂ to HfO₂, which should shift nothing, yet its vacuum step lies 0.26 ± 0.05 V from that of the stack with no layer, for an unknown cause. So the zero of these shifts is unsure by about that much, and those from the blank were mostly more negative than the measured ones.", "threshold_shift_of_all_cells_V": {"mean": -1.042, "standard_error": 0.08, "cells": 127, "mean_from_the_stack_with_no_layer": -0.766}, "r2SCAN": {"vacuum_step_hafnia_less_silica_eV": 0.443, "slab_gap_eV": 3.025, "highest_filled_state_shares": {"O": 0.96, "Si": 0.0, "Hf": 0.04, "Te": 0.0, "Ba": 0.0}, "lowest_empty_state_shares": {"O": 0.47, "Si": 0.01, "Hf": 0.03, "Te": 0.47, "Ba": 0.02}, "threshold_shift_V": -2.387, "largest_force_left_eV_per_angstrom": 0.731, "dopants": {"Ba": {"effective_coordination_number": 5.68, "oxygen_bond_angstrom": 2.73, "share_of_its_oxygens_on_Si": 0.45, "share_of_its_oxygens_on_Hf": 0.5}, "Te": {"effective_coordination_number": 3.54, "oxygen_bond_angstrom": 1.94, "share_of_its_oxygens_on_Si": 0.08, "share_of_its_oxygens_on_Hf": 0.58}}, "Si_O_Si_bridges": 45, "oxygens_on_one_Si": 6, "O_O_bonds": 0}, "structure_from_the_learned_potentials": {"cell_angstrom": [10.5, 10.5, 30.0], "elements": "O O O O O Si Si O Si Si Si Si O O O O O O Si O O O Si O Si Si O Si Si O O O O O O Si O O O O Si O O O O Si Si Si O O O Si Si Si O O O O O O O Si O O O Si O O Si Si O O Hf Hf O Hf Hf O Hf O O O O O Hf O O O O Hf O O Hf Hf Hf Hf Hf O Hf O O Hf Hf O O O O O O O O Hf O O Hf O Hf O O O O O Hf O O Hf O O O O O Hf O O O O Hf O Hf O O O Hf O Te O O O O O Te O O O Ba O Te O Ba O Te Ba O Ba", "tags": "11100010101011010011110001001100010111001110101101010011110111000111000021212112221112111112212111112221211122222222222121111112212221112112122211111111111111111111", "positions_angstrom": [[7.701, 0.073, 12.094], [10.282, 8.171, 8.351], [9.544, 8.674, 12.649], [3.056, 2.138, 5.323], [9.836, 2.84, 7.616], [6.588, 8.017, 8.572], [9.218, 7.137, 12.184], [6.633, 6.939, 7.368], [2.912, 8.229, 9.393], [5.746, 5.693, 6.88], [5.631, 3.385, 11.334], [9.728, 3.36, 6.061], [9.478, 9.657, 10.338], [4.141, 3.716, 11.788], [7.892, 8.933, 8.418], [2.323, 10.366, 11.408], [4.562, 0.267, 6.49], [6.863, 2.815, 7.556], [6.37, 6.364, 11.308], [1.864, 2.319, 12.082], [6.325, 2.278, 12.3], [6.414, 7.155, 9.912], [1.737, 2.535, 6.157], [1.404, 1.349, 7.233], [3.181, 6.99, 6.736], [0.271, 7.018, 9.406], [0.522, 5.616, 8.565], [4.098, 9.515, 7.357], [9.209, 10.054, 11.865], [3.683, 8.675, 13.136], [2.936, 9.624, 8.508], [5.341, 8.984, 8.246], [10.031, 4.957, 6.186], [10.354, 0.706, 12.132], [1.696, 6.51, 6.335], [1.24, 1.07, 11.279], [3.937, 8.481, 10.593], [9.67, 6.064, 13.238], [3.284, 7.019, 8.37], [5.412, 4.876, 8.242], [3.718, 9.562, 11.762], [0.679, 1.542, 9.775], [6.587, 4.728, 11.241], [1.871, 3.975, 6.925], [1.68, 4.869, 11.947], [6.883, 3.196, 5.961], [3.766, 4.852, 15.023], [2.652, 3.758, 12.451], [3.531, 8.483, 6.234], [8.601, 0.574, 14.981], [0.426, 2.668, 5.201], [4.596, 7.307, 13.502], [5.512, 3.273, 8.356], [0.095, 1.511, 8.188], [9.719, 6.729, 10.632], [7.586, 7.002, 12.15], [1.546, 7.725, 10.091], [3.561, 6.306, 14.298], [6.562, 4.777, 5.832], [5.0, 0.056, 11.734], [5.897, 0.363, 14.124], [9.334, 9.42, 8.768], [9.449, 0.382, 8.091], [4.343, 6.039, 6.156], [8.344, 2.953, 5.353], [6.252, 0.658, 12.572], [5.585, 2.742, 9.856], [5.003, 6.562, 12.115], [0.892, 5.282, 7.026], [4.426, 1.811, 6.114], [4.299, 2.592, 7.537], [5.72, 2.302, 5.266], [7.417, 1.789, 24.369], [0.513, 0.01, 19.661], [2.164, 0.645, 24.788], [0.337, 3.954, 20.218], [3.916, 1.796, 24.369], [5.627, 9.542, 21.068], [0.076, 7.706, 20.782], [2.161, 5.899, 24.796], [0.413, 3.049, 22.79], [9.164, 8.338, 24.738], [5.809, 4.284, 21.067], [1.833, 9.718, 21.107], [3.672, 9.867, 20.183], [5.668, 0.645, 24.792], [10.386, 2.03, 19.583], [4.08, 5.429, 19.133], [2.246, 0.339, 18.82], [7.433, 8.692, 20.706], [7.247, 1.422, 19.398], [0.411, 5.574, 22.982], [3.911, 7.049, 24.366], [2.248, 6.041, 18.504], [9.164, 9.706, 23.26], [5.535, 1.265, 18.497], [7.531, 5.286, 20.319], [4.871, 9.792, 18.484], [8.641, 2.362, 18.332], [8.756, 7.007, 20.561], [9.161, 5.897, 24.799], [0.413, 1.792, 24.369], [5.665, 9.71, 23.264], [9.282, 9.579, 21.076], [5.663, 5.901, 24.796], [3.365, 7.9, 19.433], [1.007, 6.1, 20.121], [2.232, 3.918, 21.047], [7.416, 0.324, 22.971], [5.663, 3.087, 24.744], [9.164, 3.084, 24.752], [2.163, 9.712, 23.26], [2.16, 8.34, 24.732], [0.413, 8.3, 22.779], [7.414, 7.046, 24.368], [0.413, 0.327, 22.974], [9.163, 4.456, 23.277], [7.423, 3.046, 22.79], [5.66, 8.341, 24.738], [6.827, 0.366, 16.859], [3.914, 8.301, 22.78], [8.842, 4.168, 18.967], [5.219, 4.636, 17.464], [0.302, 8.631, 19.099], [1.358, 9.498, 15.528], [5.212, 7.366, 18.882], [8.983, 3.192, 13.919], [7.418, 8.296, 22.782], [3.913, 5.573, 22.983], [4.416, 3.038, 18.52], [3.917, 0.327, 22.976], [5.664, 4.461, 23.274], [2.165, 3.086, 24.744], [5.352, 4.493, 15.307], [9.214, 4.523, 21.257], [4.385, 1.361, 20.287], [0.412, 7.048, 24.366], [6.737, 2.938, 17.277], [4.101, 3.381, 20.565], [9.162, 0.64, 24.79], [4.99, 6.795, 17.042], [7.416, 5.573, 22.982], [2.161, 4.459, 23.273], [3.915, 3.049, 22.787], [0.828, 7.725, 15.379], [9.597, 7.653, 16.142], [1.819, 7.16, 16.914], [4.672, 1.451, 16.34], [9.426, 0.195, 18.022], [7.381, 8.708, 18.595], [8.319, 9.483, 17.084], [9.754, 2.599, 16.576], [6.297, 6.991, 20.544], [2.972, 3.741, 14.089], [9.906, 4.024, 11.621], [3.201, 4.733, 16.547], [9.927, 1.875, 14.822], [5.812, 7.705, 14.419], [4.06, 9.186, 16.019], [1.292, 4.285, 18.438], [6.372, 1.776, 15.511], [2.1, 2.329, 17.063], [6.674, 5.539, 18.476], [7.714, 5.996, 15.064]]}, "structure_after_r2SCAN": {"cell_angstrom": [10.5, 10.5, 30.0], "elements": "O O O O O Si Si O Si Si Si Si O O O O O O Si O O O Si O Si Si O Si Si O O O O O O Si O O O O Si O O O O Si Si Si O O O Si Si Si O O O O O O O Si O O O Si O O Si Si O O Hf Hf O Hf Hf O Hf O O O O O Hf O O O O Hf O O Hf Hf Hf Hf Hf O Hf O O Hf Hf O O O O O O O O Hf O O Hf O Hf O O O O O Hf O O Hf O O O O O Hf O O O O Hf O Hf O O O Hf O Te O O O O O Te O O O Ba O Te O Ba O Te Ba O Ba", "tags": "11100010101011010011110001001100010111001110101101010011110111000111000021212112221112111112212111112221211122222222222121111112212221112112122211111111111111111111", "positions_angstrom": [[7.763, 0.209, 12.238], [10.294, 8.192, 8.464], [9.574, 8.732, 12.687], [3.056, 2.138, 5.323], [9.836, 2.84, 7.616], [6.588, 8.017, 8.572], [9.222, 7.193, 12.256], [6.633, 6.939, 7.368], [2.95, 8.24, 9.415], [5.746, 5.693, 6.88], [5.621, 3.482, 11.315], [9.728, 3.36, 6.061], [9.358, 9.734, 10.38], [4.09, 3.812, 11.612], [7.892, 8.933, 8.418], [2.427, 10.558, 11.313], [4.562, 0.267, 6.49], [6.863, 2.815, 7.556], [6.358, 6.469, 11.348], [1.832, 2.456, 12.072], [6.335, 2.427, 12.314], [6.387, 7.182, 9.91], [1.737, 2.535, 6.157], [1.404, 1.349, 7.233], [3.181, 6.99, 6.736], [0.305, 7.003, 9.476], [0.522, 5.616, 8.565], [4.098, 9.515, 7.357], [9.232, 10.127, 11.93], [3.587, 8.855, 13.093], [2.936, 9.624, 8.508], [5.341, 8.984, 8.246], [10.031, 4.957, 6.186], [10.448, 0.705, 12.13], [1.696, 6.51, 6.335], [1.266, 1.181, 11.266], [3.986, 8.614, 10.577], [9.573, 6.139, 13.366], [3.284, 7.019, 8.37], [5.412, 4.876, 8.242], [3.769, 9.724, 11.734], [0.671, 1.585, 9.758], [6.553, 4.838, 11.257], [1.871, 3.975, 6.925], [1.618, 4.994, 11.882], [6.883, 3.196, 5.961], [3.823, 5.063, 14.919], [2.64, 3.908, 12.366], [3.531, 8.483, 6.234], [9.131, 0.225, 15.192], [0.426, 2.668, 5.201], [4.545, 7.542, 13.485], [5.512, 3.273, 8.356], [0.095, 1.511, 8.188], [9.772, 6.741, 10.718], [7.596, 7.137, 12.12], [1.609, 7.702, 10.127], [3.533, 6.537, 14.27], [6.562, 4.777, 5.832], [5.087, 0.16, 11.846], [6.011, 0.691, 14.279], [9.315, 9.438, 8.822], [9.449, 0.382, 8.091], [4.343, 6.039, 6.156], [8.344, 2.953, 5.353], [6.315, 0.824, 12.709], [5.642, 2.779, 9.857], [5.002, 6.721, 12.147], [0.892, 5.282, 7.026], [4.426, 1.811, 6.114], [4.299, 2.592, 7.537], [5.72, 2.302, 5.266], [7.502, 2.22, 24.451], [0.671, 0.249, 19.651], [2.249, 1.076, 24.87], [0.398, 4.363, 20.233], [4.001, 2.226, 24.451], [5.734, 9.974, 21.131], [0.064, 8.002, 20.992], [2.246, 6.33, 24.878], [0.499, 3.48, 22.872], [9.249, 8.769, 24.82], [5.851, 4.719, 21.141], [2.009, 10.28, 21.194], [3.829, 10.31, 20.246], [5.754, 1.076, 24.874], [10.554, 2.356, 19.481], [4.022, 6.017, 18.986], [2.354, 0.678, 18.804], [7.5, 9.07, 20.754], [7.318, 1.906, 19.489], [0.497, 6.005, 23.064], [3.997, 7.48, 24.448], [2.179, 6.853, 18.838], [9.25, 10.137, 23.342], [5.618, 1.769, 18.533], [7.569, 5.638, 20.38], [4.996, 10.353, 18.47], [8.752, 2.639, 18.38], [8.787, 7.354, 20.573], [9.247, 6.328, 24.881], [0.498, 2.222, 24.451], [5.75, 10.141, 23.345], [9.417, 9.908, 21.082], [5.749, 6.332, 24.878], [3.562, 8.425, 19.469], [1.183, 6.451, 20.565], [2.286, 4.167, 21.041], [7.502, 0.754, 23.053], [5.748, 3.518, 24.825], [9.25, 3.514, 24.834], [2.248, 10.143, 23.342], [2.246, 8.771, 24.814], [0.498, 8.731, 22.861], [7.5, 7.477, 24.45], [0.498, 0.758, 23.056], [9.249, 4.887, 23.359], [7.508, 3.477, 22.872], [5.745, 8.772, 24.82], [7.22, 1.138, 16.942], [4.0, 8.732, 22.862], [8.881, 4.45, 19.003], [5.167, 5.087, 17.475], [0.762, 8.723, 19.277], [1.549, 9.99, 15.66], [5.41, 7.761, 18.859], [9.097, 2.713, 13.877], [7.504, 8.726, 22.864], [3.998, 6.004, 23.065], [4.452, 3.527, 18.637], [4.003, 0.758, 23.058], [5.749, 4.892, 23.356], [2.251, 3.517, 24.826], [5.438, 4.825, 15.196], [9.302, 4.938, 21.307], [4.507, 1.778, 20.354], [0.497, 7.479, 24.448], [6.726, 3.507, 17.264], [4.174, 3.717, 20.712], [9.248, 1.071, 24.872], [5.269, 7.23, 16.951], [7.501, 6.004, 23.064], [2.246, 4.89, 23.354], [4.001, 3.48, 22.869], [0.873, 8.283, 15.611], [9.694, 8.313, 16.57], [2.003, 7.604, 16.946], [4.769, 1.935, 16.39], [9.544, 0.261, 18.076], [7.378, 9.01, 18.675], [8.352, 9.789, 16.986], [9.755, 2.704, 16.534], [6.342, 7.378, 20.602], [3.07, 3.943, 13.969], [9.824, 4.051, 11.866], [3.283, 4.945, 16.423], [10.184, 1.757, 14.968], [5.768, 8.072, 14.318], [4.249, 9.684, 15.999], [1.257, 5.02, 18.506], [6.446, 2.376, 15.606], [2.087, 2.873, 17.332], [6.672, 5.923, 18.554], [7.552, 6.626, 15.354]]}, "run_times": ["melt and quench of 2 cells with the learned potential PET-MAD, 64 runs (164 atoms): 2,436 to 5,922 s each on 4 vCPUs (AMD EPYC, Intel Xeon).", "r²SCAN relaxation, 127 runs (164 atoms): 134 to 1,048 s each on 16 vCPUs (AMD EPYC, Intel Xeon).", "HSE06 single point, 4 runs (164 atoms): 400 to 877 s each on 16 vCPUs (AMD EPYC, Intel Xeon)."]}